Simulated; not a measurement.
{"formula": "Hf3Rh2Al3", "space_group": "P-62m", "property": "plasma frequency and Fermi velocity", "method": {"name": "r²SCAN", "program": "The DFT code and BoltzTraP2 26.3.1", "known_error": "In our tests on 28 metals, its plasma frequencies missed the measured ones by 13% in the median and were mostly too high, most of all in the magnets Fe and FeSn, at 1.7 and 2.6 times the measured."}, "notes": ["BoltzTraP2 interpolated the bands from 132 irreducible k-points. The sums over the Fermi surface are at 300 K, without spin–orbit coupling. The plasma frequency is Drude's, unscreened. All electrons are taken to have one mean free path λ, which isn't calculated. Correlations that make electrons heavier are left out."], "structure": {"cell": {"a": 7.121, "c": 3.27}, "sites": [["Hf", "3f", 0.4179, 0, 0], ["Rh", "2d", "1/3", "2/3", 0.5], ["Al", "3g", 0.7711, 0, 0.5]], "relaxed_in": "r²SCAN", "starting_structure": "a calculated one from the Alexandria database"}, "values": {"plasma_frequency_eV": 3.9, "rms_fermi_velocity_1e5_m_per_s": 5.19, "resistivity_times_mean_free_path_1e-16_ohm_m2": 18.1, "lowest_plasma_frequency_eV": 2.88, "highest_plasma_frequency_eV": 5.39, "resistivity_times_mean_free_path_along_best_axis_1e-16_ohm_m2": 10.4, "resistivity_times_mean_free_path_along_worst_axis_1e-16_ohm_m2": 28.8}, "ground_state": {"method": "r²SCAN", "program": "dft", "energy_above_hull_meV_per_atom": 106, "magnetic_order": "none"}, "notes_on_the_results": {"notes": ["The plasma frequency is 2.88 eV in the ab plane and 5.39 along c, with a root mean square of 3.90. On their own k-mesh, these sums have 0.39 states per eV and atom at the Fermi level.", "The resistivity times λ is 28.8 × 10⁻¹⁶ Ω m² in the ab plane and 10.4 along c, with a harmonic mean of 18.1."]}, "run_times": {"this_property": ["r²SCAN single point with band energies, 2 runs (8 atoms, 432 k-points): 27 s (bands at 132 k-points) and 28 s (bands at 64 k-points) on 4 vCPUs (Intel Xeon).", "r²SCAN single point with band energies (8 atoms, 432 k-points, bands at 320 k-points): 14 s on 16 vCPUs (AMD EPYC).", "BoltzTraP2, band interpolation and Boltzmann transport, 2 runs (8 atoms, 5 bands): 5 s (64 irreducible k-points) and 5 s (132 irreducible k-points) on 4 vCPUs (AMD EPYC).", "Together these used 8.1 vCPU-minutes."]}}